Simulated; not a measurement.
{"formula": "Fe15O16", "space_group": "C2/m", "property": "band gap", "method": {"name": "HSE06, without phonons or spin–orbit coupling", "program": "dft", "known_error": "In our tests on 44 magnetic insulators of 3d metals, HSE06 missed the measured gap, mostly an edge of absorption, by 0.7 eV on average, and was usually too wide."}, "notes": ["The least direct gap is taken within one spin.", "HSE06's band edges were sought on its k-mesh, at points where the ground state's bands lie at or near their edges, and where its own levels pointed to a narrower gap. So a place that symmetry doesn't fix is usually taken from those bands, and is only rough.", "Coordinates of k are in the reciprocal axes of the conventional cell.", "The remaining notes are on the crystal's structure and ground state.", "r²SCAN+U can choose the wrong magnetic order, or give one to a crystal that really has none.", "With a U, an order of the d orbitals can distort a crystal far more than it really does."], "caution": "The crystal's structure or ground state is in some doubt; see the notes after the results.", "values": {"band_gap_eV": 2.01, "gap_type": "between opposite spins", "valence_top_at": "near k = (0, 0.45, 0)", "conduction_bottom_at": "near k = (0.63, 0, 0.06)", "least_direct_gap_eV": 2.1, "least_direct_gap_at": "near k = (0.63, 0, 0.06)", "sizes_of_the_largest_moments_within_atomic_spheres_μB": {"Fe": 3.69, "O": 0.11}}, "structure": {"cell": {"a": 10.532, "b": 6.138, "c": 10.669, "beta": 107.6}, "sites": [["Fe", "2a", 0, 0, 0], ["Fe", "2b", 0, 0.5, 0], ["Fe", "2c", 0, 0, 0.5], ["Fe", "4e", 0.25, 0.25, 0], ["Fe", "4i", 0.246, 0, 0.7447], ["Fe", "4i", 0.2495, 0, 0.2338], ["Fe", "4i", 0.3173, 0, 0.467], ["Fe", "8j", 0.0026, 0.249, 0.2557], ["O", "4i", 0.1157, 0, 0.8568], ["O", "4i", 0.1257, 0, 0.3806], ["O", "4i", 0.3801, 0, 0.12], ["O", "4i", 0.3845, 0, 0.6513], ["O", "8j", 0.1299, 0.2392, 0.1189], ["O", "8j", 0.1322, 0.2614, 0.6268]], "relaxed_in": "r²SCAN+U (U = 2.5 eV on Fe)", "starting_structure": "a calculated one from the Materials Project"}, "ground_state": {"method": "r²SCAN+U", "program": "dft", "energy_above_hull_meV_per_atom": 57, "band_gap_eV": 1.43, "magnetic_order": "ferrimagnetic"}, "notes_on_the_results": {"notes": ["The valence top is in the minority spin, and the conduction bottom in the other.", "The remaining notes are on the crystal's structure and ground state.", "The crystal's relaxation began in space group R-3m with 31 atoms in the primitive cell, and didn't keep that symmetry.", "The lowest calculated mixture of competing phases rests on the fitted energy of Fe, with which that metal's compounds are usually off by 0.1 eV for each of its atoms, and seldom by over 0.3. Alloys and other metal-rich compounds of Fe are left out in r²SCAN+U, and one of them might lower the mixture."]}, "run_times": {"this_property": ["HSE06 single point with band energies (31 atoms, 24 k-points, bands at 6 k-points, spin-polarised): 2.9 min on 16 vCPUs (AMD EPYC)."]}}